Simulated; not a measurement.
{"formula": "Cu2AuAl2", "space_group": "C2/m", "property": "electric field gradients and quadrupole couplings", "method": {"name": "r²SCAN", "program": "dft", "known_error": "These runs use's own PAW data, which differ from the ground state's."}, "notes": ["The gradients are for atoms at rest. Vzz is the tensor's principal value of largest size. A coupling is the size of eQVzz/h, for the isotope's tabulated quadrupole moment Q (Stone, IAEA, INDC(NDS)-0833, 2021).", "Spin–orbit coupling is left out, which can move the gradients at and beside Au. In our tests it moved some heavy elements' by next to nothing, and Bi's in Bi₂Se₃ by over half."], "caution": "Some of these results are doubtful; see the notes after them.", "structure": {"cell": {"a": 8.507, "b": 3.49, "c": 6.432, "beta": 133.43}, "sites": [["Cu", "4i", 0.19, 0, 0.5859], ["Au", "2a", 0, 0, 0], ["Al", "4i", 0.4121, 0, 0.2237]], "relaxed_in": "r²SCAN", "starting_structure": "a calculated one from the Alexandria database"}, "values": {"sites": {"Cu": {"Vzz_1e21_V_per_m2": -2.85, "asymmetry": 0.29, "isotope": "63Cu", "quadrupole_coupling_size_MHz": 15.2, "highest_NQR_line_MHz": 7.68}, "Au": {"Vzz_1e21_V_per_m2": -12.3, "asymmetry": 0.82, "Vzz_axis": "towards a neighbouring Al", "isotope": "197Au", "quadrupole_coupling_size_MHz": 163, "highest_NQR_line_MHz": 90.3}, "Al": {"Vzz_1e21_V_per_m2": -0.75, "asymmetry": 0.1, "isotope": "27Al", "quadrupole_coupling_size_MHz": 2.65, "highest_NQR_line_MHz": 0.792}}}, "ground_state": {"method": "r²SCAN", "program": "dft", "energy_above_hull_meV_per_atom": 72, "magnetic_order": "none"}, "notes_on_the_results": {"notes": ["By Löwdin's projections in the DFT code, Au's d orbitals hold 9.59 electrons, and dxy + dx²−y² − (dxz + dyz)/2 − dz² is +0.03, with z along the axis of Vzz. These counts move charge from anions to cations, so they compare only between sites with like neighbours, and to about 0.03 electron. A positive imbalance makes Vzz more positive, but uneven p orbitals, which aren't counted, often outweigh it.", "The gradient at Au is less sure than the known error says. Those of linear gold(I) were 11 to 38% too small, and those of square-planar gold(III) up to 1.9 mm/s off, most of all where the measured one is near zero.", "At Cu and Al, a coarser mesh of k-points may change the gradient by up to a quarter, or by 0.04 × 10²¹ V/m² where it is small.", "Where the asymmetry is near 1, Vzz's sign and axis say little.", "The remaining notes are on the crystal's structure and ground state.", "The crystal's relaxation moved far from the starting structure."]}, "run_times": {"this_property": ["r²SCAN single point with electric field gradients (5 atoms, 6,000 k-points): 2.3 min on 4 vCPUs (Intel Xeon).", "r²SCAN single point with electric field gradients on a coarser k-mesh as a check (5 atoms, 2,808 k-points): 72 s on 4 vCPUs (Intel Xeon).", "r²SCAN single point (5 atoms, 1,296 k-points): 38 s on 4 vCPUs (Intel Xeon).", "Together these used 17 vCPU-minutes."]}}